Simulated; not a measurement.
{"formula": "Y8GaSe4S3", "space_group": "R-3m", "property": "electric field gradients and quadrupole couplings", "method": {"name": "r²SCAN", "program": "dft", "known_error": "In our tests on 74 crystals, 83 quadrupole couplings of various elements lay typically 10% from the measured ones, and within 25% four times in five, though small ones can be far off."}, "notes": ["The gradients are for atoms at rest. Vzz is the tensor's principal value of largest size. A coupling is the size of eQVzz/h, for the isotope's tabulated quadrupole moment Q (Stone, IAEA, INDC(NDS)-0833, 2021). A site's number counts its element's sites in the structure's order."], "caution": "Some of these results are doubtful; see the notes after them.", "values": {"sites": {"Y1": {"Vzz_1e21_V_per_m2": -0.27, "asymmetry": 0.0}, "Y2": {"Vzz_1e21_V_per_m2": -4.71, "asymmetry": 0.09}, "Ga": {"Vzz_1e21_V_per_m2": -0.39, "asymmetry": 0.0, "Vzz_axis": "along c", "isotope": "69Ga", "quadrupole_coupling_size_MHz": 1.63, "highest_NQR_line_MHz": 0.816}, "Se1": {"Vzz_1e21_V_per_m2": 2.03, "asymmetry": 0.0}, "Se2": {"Vzz_1e21_V_per_m2": -2.58, "asymmetry": 0.97}, "S": {"Vzz_1e21_V_per_m2": -1.14, "asymmetry": 0.36, "isotope": "33S", "quadrupole_coupling_size_MHz": 1.92, "highest_NQR_line_MHz": 0.979}}}, "structure": {"cell": {"a": 8.021, "c": 19.998}, "sites": [["Y", "6c", 0, 0, 0.2578], ["Y", "18h", 0.1661, 0.8339, 0.0774], ["Ga", "3a", 0, 0, 0], ["Se", "3b", 0, 0, 0.5], ["Se", "9d", 0.5, 0, 0.5], ["S", "9e", 0.5, 0, 0]], "relaxed_in": "r²SCAN", "starting_structure": "a calculated one from the Alexandria database"}, "ground_state": {"method": "r²SCAN", "program": "dft", "energy_above_hull_meV_per_atom": 7, "magnetic_order": "none"}, "notes_on_the_results": {"notes": ["At Ga, a coarser mesh of k-points changes the gradient by 15%.", "By Löwdin's projections, Ga's p orbital along the axis of Vzz holds 0.95 electrons, and the two across it 0.94 each on average. These counts move charge from anions to cations, so they compare only between sites with like neighbours, and to about 0.03 electron. In our tests an imbalance of under 0.2 electron followed the gradient poorly.", "At Y1, Y2, Se1, Se2 and S, a coarser mesh of k-points may change the gradient by up to a quarter, or by 0.04 × 10²¹ V/m² where it is small.", "Where the asymmetry is near 1, Vzz's sign and axis say little."]}, "run_times": {"this_property": ["r²SCAN single point with electric field gradients (16 atoms, 8×8×8 k-mesh): 15 s on 16 vCPUs (AMD EPYC).", "r²SCAN single point with electric field gradients (16 atoms, 6×6×6 k-mesh): 26 s on 4 vCPUs (AMD EPYC).", "r²SCAN single point (16 atoms, 700 k-points): 31 s on 16 vCPUs (AMD EPYC).", "Together these used 14 vCPU-minutes."]}}